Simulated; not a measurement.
{"formula": "La12Ga5Sn", "space_group": "Immm", "property": "plasma frequency and Fermi velocity", "method": {"name": "r²SCAN", "program": "The DFT code and BoltzTraP2 26.3.1", "known_error": "In our tests on 28 metals, its plasma frequencies missed the measured ones by 13% in the median and were mostly too high, most of all in the magnets Fe and FeSn, at 1.7 and 2.6 times the measured."}, "notes": ["BoltzTraP2 interpolated the bands from 439 irreducible k-points. The sums over the Fermi surface are at 300 K, without spin–orbit coupling. The plasma frequency is Drude's, unscreened. All electrons are taken to have one mean free path λ, which isn't calculated. Correlations that make electrons heavier are left out."], "structure": {"cell": {"a": 10.026, "b": 10.497, "c": 11.042}, "sites": [["La", "8l", 0, 0.1974, 0.227], ["La", "8m", 0.2948, 0, 0.323], ["La", "8n", 0.2721, 0.1746, 0], ["Ga", "2a", 0, 0, 0], ["Ga", "4g", 0, 0.3693, 0], ["Ga", "4j", 0.5, 0, 0.1168], ["Sn", "2c", 0.5, 0.5, 0]], "relaxed_in": "r²SCAN", "starting_structure": "a calculated one from the Alexandria database"}, "values": {"plasma_frequency_eV": 1.23, "rms_fermi_velocity_1e5_m_per_s": 1.5, "resistivity_times_mean_free_path_1e-16_ohm_m2": 53.3, "lowest_plasma_frequency_eV": 1.06, "highest_plasma_frequency_eV": 1.44, "resistivity_times_mean_free_path_along_best_axis_1e-16_ohm_m2": 41.3, "resistivity_times_mean_free_path_along_worst_axis_1e-16_ohm_m2": 70.6}, "ground_state": {"method": "r²SCAN", "program": "dft", "energy_above_hull_meV_per_atom": 39, "magnetic_order": "none"}, "notes_on_the_results": {"notes": ["The plasma frequency is 1.44 eV along b, 1.15 along a and 1.06 along c, with a root mean square of 1.23. On their own k-mesh, these sums have 0.83 states per eV and atom at the Fermi level.", "The resistivity times λ is 41.3 × 10⁻¹⁶ Ω m² along b, 56.0 along a and 70.6 along c, with a harmonic mean of 53.3."]}, "run_times": {"this_property": ["r²SCAN single point with band energies, 7 runs (18 atoms, 96 k-points): from 27 s (bands at 27 k-points) to 3.1 min (bands at 439 k-points) on 16 vCPUs (Intel Xeon), summing to 13 min.", "BoltzTraP2, band interpolation and Boltzmann transport, 4 runs (18 atoms): from 3 s (13 bands, 27 irreducible k-points) to 5 s (14 bands, 439 irreducible k-points) on 4 vCPUs (AMD EPYC), summing to 15 s.", "Together these used 3.4 vCPU-hours."]}}